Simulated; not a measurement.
{"formula": "NaGaGe2O6", "space_group": "C2/c", "property": "large polarons", "method": {"name": "r²SCAN, by Fröhlich's model and Feynman's solution of it, from the band masses, the Born charges and the vibrations at Γ", "program": "dft", "known_error": "In our tests on six simple semiconductors and halides, the electrons' coupling lay within 20% of the value that follows from measurements in five (listed by Devreese, arXiv:cond-mat/0004497) and was half of it in CuCl (whose measured phonon we took from memory), and holes, edges of d or f bands and compounds of Pb, Bi or Po weren't tested."}, "notes": ["Masses are in electron masses, at the polar phonons' energy from each band edge, and α is the Fröhlich coupling. The model leaves out short-range forces, which can trap a carrier whatever its α.", "Here k is in the reciprocal vectors of the cell that is given.", "The remaining notes are on the crystal's structure and ground state.", "The gap in r²SCAN is typically 20 to 30% too narrow, by our tests."], "structure": {"cell": {"a": 9.92, "b": 8.81, "c": 5.465, "beta": 107.34}, "sites": [["Na", "4e", 0, 0.1959, 0.25], ["Ga", "4e", 0, 0.593, 0.25], ["Ge", "8f", 0.2116, 0.0962, 0.7734], ["O", "8f", 0.1034, 0.4188, 0.1269], ["O", "8f", 0.1374, 0.0132, 0.9946], ["O", "8f", 0.142, 0.2749, 0.692]], "relaxed_in": "r²SCAN", "starting_structure": "a measured one from the Crystallography Open Database"}, "values": {"electron_frohlich_coupling": 1.65, "electron_polaron_binding_meV": 114, "electron_polaron_mass_m_e": 0.46, "hole_frohlich_coupling": 5.46, "hole_polaron_binding_meV": 399, "hole_polaron_mass_m_e": null, "mean_longitudinal_polar_phonon_meV": 67}, "ground_state": {"method": "r²SCAN", "program": "dft", "energy_above_hull_meV_per_atom": 0, "magnetic_order": "none"}, "notes_on_the_results": {"notes": ["ε∞ is 3.29 and ε₀ is 9.05, and 1/ε∞ − 1/ε₀, as a mean over directions, is 0.193. The longitudinal polar modes that screen most lie between 35 and 112 meV. One mean stands for them only roughly.", "Electrons, at Γ: the conductivity mass is 0.34, and α uses ⟨√m⟩² = 0.34. Summed over the polar modes, α is 1.65, and with a mean phonon of 67 meV the length √(ħ/2mω) is 12.9 Å. The polaron is bound by 114 meV, and its mass is 0.46.", "Holes, at the zone-boundary point k = (1, 0, 0): the conductivity mass is 3.6, and α uses ⟨√m⟩² = 3.7. Summed over the polar modes, α is 5.46, and with a mean phonon of 67 meV the length √(ħ/2mω) is 3.9 Å. The polaron is bound by 399 meV, and its mass is 19. With the band's anisotropy, the coupling is taken to add to the polaron's mass as α = 5.62 would in a round band. The polaron's mass counts as no value, since at so strong a coupling it rises steeply with any error in α, and the carrier may trap itself."]}, "run_times": {"this_property": ["r²SCAN DFPT Γ-point phonons, permittivity and Born charges with their ground state (20 atoms, 45 k-points, further k-points of its own for the field's response): 84 s on 16 vCPUs (Intel Xeon).", "r²SCAN single point with band energies, 2 runs (20 atoms, 45 k-points, bands at 105 k-points): 7 to 9 s each on 16 vCPUs (AMD EPYC).", "Together these used 27 vCPU-minutes."]}}